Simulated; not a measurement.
{"formula": "PF5", "space_group": "P6_3/mmc", "property": "band gap under pressure", "method": {"name": "r²SCAN+rVV10, from cells of slightly less and more volume with the shape and atoms relaxed, at 0 K", "program": "dft", "known_error": "In our tests of r²SCAN on nine mostly stiff crystals without moments, the gap's dE/d ln V was on average 1.0 eV from the measured one and its dE/dP 7 meV per GPa, though a soft crystal's error per GPa can be many times that."}, "notes": ["Its molecules, chains or layers are only weakly bound to one another, so the modulus, and any slope per GPa, is rough.", "The remaining notes are on the crystal's structure and ground state.", "In a crystal of molecules, the gap in r²SCAN+rVV10 was typically 35 to 45% narrower than by G₀W₀ in our tests."], "caution": "The crystal's structure or ground state is in some doubt; see the notes after the results.", "structure": {"cell": {"a": 5.397, "c": 5.934}, "sites": [["P", "2c", "1/3", "2/3", 0.25], ["F", "4f", "1/3", "2/3", 0.5186], ["F", "6h", 0.169, 0.338, 0.25]], "relaxed_in": "r²SCAN+rVV10", "starting_structure": "a calculated one from the Materials Project"}, "values": {"gap_slope_with_pressure_meV_per_GPa": 73.8, "gap_slope_with_log_volume_eV": -1.1, "least_direct_gap_slope_with_log_volume_eV": -1.1, "hydrostatic_bulk_modulus_GPa": 15.0}, "ground_state": {"method": "r²SCAN+rVV10", "program": "dft", "energy_above_hull_meV_per_atom": 0, "band_gap_eV": 8.51, "magnetic_order": "none"}, "notes_on_the_results": {"notes": ["With 2% less and more volume (steps of 0.02 in ln V), and the shape and atoms relaxed, the pressure changes by +0.33 and −0.27 GPa, which is a bulk modulus of 15.0 GPa. Each 1% of volume changes a by 0.33% and c by 0.34%.", "The r²SCAN+rVV10 gap changes by +23 meV when squeezed and by −21 meV when stretched, so dE/d ln V is −1.10 eV and dE/dP is 73.8 meV per GPa.", "The gap stays direct, so the least direct gap has nearly the same slope.", "The remaining notes are on the crystal's structure and ground state.", "Learned potentials relaxed some other structures of this formula and put them higher, and DFT didn't calculate them, so one may still be lower."]}, "run_times": {"this_property": ["r²SCAN+rVV10 relaxation in a fixed cell, 5 runs (12 atoms, 7×7×7 k-mesh): from 4 s to 7 s (both of those: 4 steps) on 16 vCPUs, summing to 25 s.", "r²SCAN+rVV10 single point with band energies, 3 runs (12 atoms, 100 k-points): from 8 s (bands at 33 k-points) to 9 s (bands at 40 k-points) on 4 vCPUs (Intel Xeon), summing to 25 s.", "Together these used 8.3 vCPU-minutes."]}}